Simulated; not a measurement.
{"formula": "GaNbF6", "space_group": "P312", "property": "Pockels effect", "method": {"name": "r²SCAN perturbation theory for χ⁽²⁾, the Raman tensors, the Born charges and the vibrations at Γ, in a clamped cell at 0 K and at low optical frequency", "program": "The DFT code, with our own scripts for combining those by Veithen, Gonze and Ghosez's formula", "known_error": "In our tests of χ⁽²⁾, from which the electrons' part follows, on 17 crystals with gaps over 1.5 eV in r²SCAN, a main entry was typically 15% from the one measured with infrared light and at worst 3 times it, in NaNO₂, and small entries were far rougher."}, "notes": ["The electrons' response keeps r²SCAN's own gap, which is about 3.6 eV on its k-mesh, though a mesh can miss the band edges. The electrons' part of r doesn't rest on the vibrations, and is given for its own best directions.", "The remaining notes are on the crystal's structure and ground state.", "The gap of a halide in r²SCAN is typically 25 to 35% too narrow, by our tests."], "values": {"largest_r_pm_per_V": null, "largest_n3r_pm_per_V": null, "largest_n3r_over_the_permittivity_along_the_field_pm_per_V": null, "largest_electrons_part_pm_per_V": 1.3, "refractive_indices_for_light_polarised": {"across c": 1.57, "along c": 1.638}}, "structure": {"cell": {"a": 5.3, "c": 5.81}, "sites": [["Ga", "1a", 0, 0, 0], ["Nb", "1d", "1/3", "2/3", 0.5], ["F", "6l", 0.0415, 0.3747, 0.3079]], "relaxed_in": "r²SCAN", "starting_structure": "a calculated one from the Alexandria database"}, "ground_state": {"method": "r²SCAN", "program": "dft", "energy_above_hull_meV_per_atom": 75, "magnetic_order": "none"}, "notes_on_the_results": {"notes": ["No r is given. A vibration at Γ is imaginary, at 55i cm⁻¹, so in r²SCAN the crystal would distort, unless zero-point motion or heat holds it. The ions' response is given only at a minimum. That vibration's kinetic energy is 55% F and 44% Ga. Moving the atoms along the vibration at 55i cm⁻¹ would lower the space group to P3."]}, "run_times": {"this_property": ["r²SCAN DFPT Raman tensors and χ⁽²⁾ with their ground state (8 atoms, 3×3×3 k-mesh, 4×4×4 k-mesh for the density and further k-points of its own for the field's response): 19 s on 16 vCPUs (Intel Xeon).", "r²SCAN DFPT Γ-point phonons, permittivity and Born charges with their ground state (8 atoms, 81 k-points, further k-points of its own for the field's response): 17 s on 16 vCPUs (Intel Xeon).", "Together these used 9.6 vCPU-minutes."]}}